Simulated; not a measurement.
{"formula": "La2Zn4Ga3Si", "space_group": "P-4m2", "property": "relaxed structure and formation energy", "method": {"name": "r²SCAN", "program": "dft", "known_error": "On alloys and other crystals with few anions or none in our tests, it missed measured formation enthalpies by 0.05 eV per atom and volumes by 1.5% on average. Its competing phases and elements may have used any of our builds. Put on one zero, their energies agreed within 0.13 meV per atom in nine of ten, but about one magnetic run in fifty ended in another state."}, "notes": ["A learned potential took the relaxation's first steps, and DFT finished it. No distortion of lower symmetry was looked for, except any that an order of spins or orbitals brings, so the crystal may be unstable against one.", "The hull is built from a list of measured and predicted phases of these elements, in the same method. Most of those were relaxed by a learned potential and then loosely by DFT, which in a few left the potential's cell as it was.", "The states at the Fermi level are averaged over about 0.1 eV.", "A label such as Zn1 counts that element's sites, in the structure's order.", "Our list of phases has no other structure of this formula, so none was compared."], "structure": {"cell": {"a": 4.313, "c": 10.373}, "sites": [["La", "2g", 0, 0.5, 0.2523], ["Zn", "1a", 0, 0, 0], ["Zn", "1b", 0.5, 0.5, 0], ["Zn", "2g", 0, 0.5, 0.6291], ["Ga", "1c", 0.5, 0.5, 0.5], ["Ga", "2g", 0, 0.5, 0.8672], ["Si", "1d", 0, 0, 0.5]], "relaxed_in": "r²SCAN", "before_relaxation": {"source": "a calculated one from the Alexandria database", "space_group": "P-4m2", "cell": {"a": 4.344, "c": 10.435}, "sites": [["La", "2g", 0, 0.5, 0.2525], ["Zn", "1a", 0, 0, 0], ["Zn", "1b", 0.5, 0.5, 0], ["Zn", "2g", 0, 0.5, 0.6297], ["Ga", "1c", 0.5, 0.5, 0.5], ["Ga", "2g", 0, 0.5, 0.8669], ["Si", "1d", 0, 0, 0.5]]}}, "values": {"formation_energy_eV_per_atom": -0.536, "energy_above_hull_meV_per_atom": 32, "cohesive_energy_eV_per_atom": 3.23, "band_gap_eV": 0.0, "states_at_fermi_level_per_eV_per_atom": 0.3, "unenhanced_sommerfeld_coefficient_mJ_per_K2_per_mol_of_atoms": 0.71, "density_g_per_cm3": 6.68, "volume_Å3_per_atom": 19.29, "magnetic_order": "none", "dimensions_of_bonding": 3, "is_polar": false, "nearest_neighbours_Å": {"Zn–Ga": 2.47, "Zn–Si": 2.54, "La–Zn": 3.29}, "neighbours": {"La": "8 Zn (4 at 3.29 and 4 at 3.39 Å), 6 Ga (4 at 3.29 and 2 at 3.35 Å) and 2 Si at 3.35 Å", "Zn1 and Zn2": "4 Ga at 2.56 Å, 4 Zn at 3.05 Å and 4 La at 3.39 Å [distorted cuboctahedron]", "Zn3": "3 Ga (1 at 2.47 and 2 at 2.54 Å), 2 Si at 2.54 Å and 4 La at 3.29 Å", "Ga1": "4 Zn at 2.54 Å, 4 Si at 3.05 Å and 4 La at 3.35 Å", "Ga2": "5 Zn (1 at 2.47 and 4 at 2.56 Å) and 4 La at 3.29 Å", "Si": "4 Zn at 2.54 Å, 4 Ga at 3.05 Å and 4 La at 3.35 Å [distorted cuboctahedron]"}, "lowest_mixture_of_other_formulas": [{"formula": "LaZn2Ga2", "space_group": "I4/mmm", "share_of_atoms": 0.75, "formation_energy_eV_per_atom": -0.59, "structure_is_from": "Alexandria"}, {"formula": "La2Zn6Si3", "space_group": "P-62m", "share_of_atoms": 0.157, "formation_energy_eV_per_atom": -0.476, "structure_is_by_analogy": true}, {"formula": "La3Zn2Si4", "space_group": "C2/m", "share_of_atoms": 0.064, "formation_energy_eV_per_atom": -0.773, "structure_is_from": "Alexandria"}, {"formula": "Si", "share_of_atoms": 0.029}], "energy_above_that_mixture_meV_per_atom": 32}, "notes_on_the_results": {"notes": ["The formation energy is relative to double hcp La, hcp Zn, α-Ga and diamond Si.", "No lower state came from starting with parallel or opposed spins."]}, "run_times": {"relaxation_and_ground_state": ["The learned potential PET-MAD, first guess at the structure, which DFT may not use (10 atoms): 18 s on 4 vCPUs (AMD EPYC).", "r²SCAN single point, 8 runs (10 atoms): from 14 s (192 k-points, light settings) to 27 s (192 k-points, spin-polarised, light settings) on 4 vCPUs (AMD EPYC), summing to 2.7 min.", "r²SCAN single point, 4 runs (20 atoms, spin-polarised, light settings): from 12 s (98 k-points) to 17 s (96 k-points) on 16 vCPUs (AMD EPYC), summing to 55 s.", "r²SCAN relaxation (10 atoms, 196 k-points, 5 steps): 23 s on 4 vCPUs (AMD EPYC).", "r²SCAN single point with band energies (10 atoms, 256 k-points, bands at 115 k-points): 12 s on 16 vCPUs (AMD EPYC).", "Together these used 31 vCPU-minutes."]}}